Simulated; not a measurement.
{"material": "amorphous Ta₇₂Ga₁₇Hf₁₁ oxide", "nominal_atomic_percent": {"Ga": 5.19, "Hf": 3.36, "O": 69.47, "Ta": 21.98}, "how_its_cells_were_made": "The learned potential PET-MAD-S 1.6 cooled 6 melts of about 100 atoms (starting temperature 4200 to 4400 K) at 93 to 98 K/ps, with its pressure corrected to DFT's, to 45% of their starting temperature, and then to 300 K in a few ps. VASP, in r²SCAN+rVV10 without spin, then relaxed each glass's atoms and volume at 0 K. Springs kept the hot anions from pairing. So fast a quench leaves more disorder than a real glass has, and the composition may really crystallise or unmix.", "cell": "Number 5 of 6. One cell's values scatter about the glass's.", "atoms_in_the_cell": {"Ga": 5, "Hf": 4, "O": 68, "Ta": 21}, "structure": {"method": "A learned potential's quench, last relaxed in r²SCAN+rVV10 by our DFT code.", "cubic_cell_side_angstrom": 10.841, "positions_angstrom": {"Ga": [[5.27, 8.17, 4.91], [0.98, 10.69, 3.61], [7.7, 6.98, 3.38], [4.02, 0.87, 7.74], [2.88, 4.99, 10.03]], "Hf": [[0.78, 2.26, 9.01], [0.9, 10.24, 6.83], [8.52, 4.5, 8.51], [6.9, 1.25, 6.6]], "O": [[6.18, 2.97, 5.52], [8.66, 3.22, 3.6], [0.85, 1.45, 2.72], [3.35, 5.7, 0.82], [7.78, 10.64, 5.55], [8.53, 7.14, 1.71], [10.33, 5.34, 4.59], [0.31, 7.25, 10.62], [1.45, 4.2, 2.72], [2.61, 6.38, 8.71], [8.86, 0.94, 2.15], [6.09, 7.41, 9.47], [4.91, 0.44, 6.13], [3.86, 5.05, 6.71], [4.0, 0.24, 0.52], [8.56, 0.56, 10.52], [1.2, 9.23, 1.23], [9.34, 9.3, 0.3], [1.04, 7.23, 5.22], [0.05, 9.25, 8.81], [5.86, 7.25, 3.44], [10.53, 0.14, 5.09], [3.81, 7.51, 5.77], [4.59, 4.73, 9.38], [4.16, 2.7, 7.37], [6.06, 5.88, 1.15], [2.74, 10.42, 2.82], [0.5, 6.57, 7.54], [6.36, 8.24, 6.37], [5.66, 0.72, 8.54], [2.17, 10.48, 5.22], [3.18, 2.65, 1.48], [2.02, 5.08, 5.37], [2.04, 8.57, 7.36], [6.9, 3.12, 8.28], [10.54, 0.67, 8.03], [3.16, 2.15, 4.96], [7.93, 3.05, 10.71], [6.76, 8.83, 0.65], [7.93, 9.52, 3.07], [9.97, 3.32, 8.93], [8.25, 5.88, 9.96], [8.04, 0.85, 8.26], [1.65, 3.72, 10.41], [6.64, 5.57, 7.52], [0.18, 6.7, 2.41], [10.49, 9.38, 3.14], [8.82, 6.88, 7.55], [1.78, 3.53, 7.85], [5.33, 2.52, 10.46], [8.04, 9.11, 8.6], [6.5, 0.67, 0.78], [4.99, 9.72, 4.1], [4.21, 8.19, 1.56], [10.22, 3.43, 1.31], [4.8, 4.7, 3.36], [8.8, 7.65, 4.72], [6.58, 3.01, 2.12], [9.36, 4.78, 6.64], [8.65, 2.3, 6.16], [10.14, 8.85, 6.27], [2.67, 8.85, 10.1], [7.4, 5.32, 4.18], [0.84, 1.37, 10.81], [2.88, 6.68, 3.34], [0.64, 2.88, 5.57], [4.96, 1.36, 3.19], [2.23, 0.7, 7.91]], "Ta": [[4.8, 1.81, 1.3], [6.94, 1.63, 9.81], [10.1, 6.72, 6.08], [1.38, 7.88, 9.18], [10.54, 8.17, 1.39], [3.9, 0.33, 4.42], [4.36, 6.31, 2.23], [9.16, 9.67, 4.72], [3.09, 9.55, 1.08], [6.38, 3.84, 3.87], [9.3, 10.37, 9.08], [2.55, 3.41, 6.17], [7.09, 7.53, 7.87], [2.44, 6.68, 6.6], [8.58, 2.68, 1.71], [1.24, 5.75, 3.62], [9.74, 3.45, 5.26], [5.24, 4.27, 7.79], [1.2, 2.65, 1.36], [7.86, 10.19, 1.31], [7.16, 6.96, 0.22]]}}, "density": {"method": "The volume that VASP's r²SCAN+rVV10 gave after the learned potential's quench.", "known_error": "It was 4% from the measured density (root mean square) in 45 oxide glasses and dense films.", "g_per_cm3": 7.76}, "thermal_conductivity": {"method": "Calculated by the harmonic theory of Allen and Feldman, in r²SCAN+rVV10 without spin, by our plane-wave PAW DFT code. That relaxed the cell's atoms again at its volume, to 0.003 eV/Å, and found its force constants by perturbation theory, at 500 eV and Γ. They were interpolated to 4×4×4 wavevectors, with the long-ranged forces of the Born charges. A mode's diffusivity sums its couplings to the others by the heat flux, and we gave that sum's delta function a Gaussian's standard deviation of 1.1 meV, which is four spacings of the lower half of the modes. The modes have Bose–Einstein statistics, and the structure is frozen at every temperature. Anharmonicity, the long free paths of sound waves, any electrons' heat and a film's interfaces are left out.", "known_error": "It usually reads low, and it failed its check on films. For about 55 bulk oxide glasses at room temperature, it gave a median 0.8 of the measured value, and 0.65 to 1.1 for eight in ten. About a quarter of those were measured as diffusivities, which we multiplied by our own heat capacities. For 19 oxide and nitride films the median was 0.8 too, but that range was 0.5 to 1.6, and it predicted the changes between one laboratory's films no better than assuming none. In–Zn and In–Ga–Zn oxides read 0.45 to 0.75, and no oxide of Hf or Zr could be checked. Other temperatures are nearly unchecked, and the cold values can be much lower still, as Si₃N₄'s was at 100 K.", "cautions": ["Some of these results are doubtful; see the notes after them."], "at_300_k_w_per_m_k": 0.755, "along_x_y_and_z_at_300_k_w_per_m_k": [0.767, 0.67, 0.828], "by_temperature_w_per_m_k": {"100 K": 0.407, "150 K": 0.537, "200 K": 0.631, "250 K": 0.702, "300 K": 0.755, "400 K": 0.826, "500 K": 0.868, "600 K": 0.894}, "notes_on_the_results": {"cautions": ["In this cell, some interpolated modes away from Γ are imaginary, and are left out."]}}, "dielectric_response": {"method": "Perturbation theory in r²SCAN+rVV10 by our DFT code, on a shifted 2×2×2 mesh, with the ions' part from the harmonic modes at Γ. One soft mode can dominate that part in a cell.", "known_error": "These weren't themselves checked against measurements. In 356 oxide cells both constants were a median 2% above those of a method in VASP, whose static constant erred by about 25% against measured oxides. That one was 1.6 to 1.8 times too high for five of nine films with much La or Zr, and only 0.4 to 0.6 of the four highest measured constants, those of Nb₂O₅, SrTa₂O₆, LaLuO₃ and a bismuth borate.", "electronic_dielectric_constant": 4.33, "static_dielectric_constant": 20.9, "mean_born_charges_e": {"Ga": 3.37, "Hf": 5.32, "O": -2.44, "Ta": 6.08}}, "run_times": ["r²SCAN+rVV10 relaxation, perturbation theory with a field and Allen–Feldman sums in our DFT code (98 atoms): 713 s on 16 vCPUs (AMD EPYC)."]}